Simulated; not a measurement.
{"formula": "In2(CN2)3", "space_group": "R-3c", "property": "point defect", "of": {"defect": "N vacancy"}, "method": {"name": "r²SCAN supercell at one k-point, searched from several starting structures in PBEsol, corrected for its size, and set against HSE06's band edges", "program": "VASP 6.6.1, with our DFT code for the band edges and the permittivity, and pydefect 0.10.1 for the correction", "known_error": "Seven anion vacancies' levels were 0.6 eV from measured ones on average; formation energies were 0.5 eV off for Schottky and Frenkel pairs, nearly all in halides, and a like calculation of neutral oxygen vacancies was 0.8 eV off."}, "notes": ["Charges from +3 to −3 were calculated, in a supercell of 66 atoms whose images lie 10.3 Å apart. There, at one mean-value k-point, away from Γ, VASP relaxed 13 defect structures with PBEsol, and then, with r²SCAN, the best at each charge that the defect held. A relaxation stops, often at its first step in the second functional, once it is predicted to gain under 4 meV more in the first or 8 meV in the second, and that gain is counted. One that runs out of steps may have up to 50 meV left. The size correction (after Kumagai and Oba) uses a static permittivity of 6.3 to 14.2 by axis.", "The remaining notes are on the crystal's structure and ground state.", "The gap in r²SCAN is typically 20 to 30% too narrow, by our tests."], "caution": "Some of these results are doubtful; see the notes after them.", "structure": {"cell": {"a": 6.094, "c": 28.914}, "sites": [["In", "12c", 0, 0, 0.1638], ["C", "18e", 0.303, 0, 0.25], ["N", "36f", 0.0047, 0.3987, 0.9574]], "relaxed_in": "r²SCAN", "starting_structure": "a calculated one from the Alexandria database"}, "values": {"host_band_gap_eV": 3.37, "stable_charges": null, "transition_levels": [{"charges": "+1/0", "above_valence_band_eV": null, "below_conduction_band_eV": null}], "formation_energy_with_fermi_level_at_valence_band_top_eV": {"+1": -0.37, "0": null}, "formation_energy_with_fermi_level_in_mid_gap_eV": 1.32, "growth_for_these_energies": {"chemical_potentials_from_elements_at_0_K_eV": {"N": -0.02}, "in_equilibrium_with": ["elemental C", "solid InN from the Materials Project"]}}, "ground_state": {"method": "r²SCAN", "program": "our DFT code", "energy_above_hull_meV_per_atom": 0, "magnetic_order": "none"}, "notes_on_the_results": {"notes": ["Aligned by the mean electrostatic potential, HSE06's valence-band top lies 0.48 eV below r²SCAN's, and its conduction-band bottom 0.25 eV above r²SCAN's, whose gap is 2.64 eV with the supercell's settings. Unless it is said below, a deep level stays put while those edges move, so its depth changes by that edge's shift.", "The level (+1/0) isn't settled: at a charge of 0, the search for a trapped electron found only one that has at most a quarter of its orbital on any one atom, and whose depth this method can't give. Such a carrier can still be a small polaron that one atom shares with its neighbours. By r²SCAN or r²SCAN+rVV10, with the self-interaction taken out, most that we examined had over two thirds of their orbital on seven atoms.", "At a charge of +1, its nearest C (at first 1.22 Å away) moves about 0.4 Å inwards. At a charge of −2, with one unpaired electron and 63% of the atoms' spin on one N and two In, one N atom nearby moves 1.7 Å, to lie between two empty sites, and then has 1 C at 1.19 Å, while one other N atom moves 1.0 Å.", "At a charge of −1 it or the atoms near it can rearrange, but the best such structure that was found misses being stable by 0.27 eV where it comes nearest: its nearest C (at first 1.22 Å away) moves about 0.65 Å inwards.", "By these energies the crystal can't form from N₂ at 1000 K and 1 bar (−1.03 eV for N), so the growth that needs the least of that gas is taken, whether or not it is the best.", "The following capture's numbers are only for information, and aren't settled, since the energy of one of its two charges isn't. At a charge of −2 the defect can capture a hole from the valence-band top, which frees 2.78 eV. Its luminescence isn't settled, since with the atoms held the charge of −1 came out below its relaxed state, so these numbers are only for information. The relaxation is −0.13 eV within the cell, and −0.03 eV with the correction for its size, which would put the emission's peak at 2.81 eV. This capture is at the level (−1/−2), 2.78 eV above the valence-band top and 0.59 eV below the conduction-band bottom. That isn't among the levels above, since the state at a charge of −1 misses being stable by 0.27 eV where it comes nearest. In that state, its nearest C (at first 1.22 Å away) moves about 0.65 Å inwards.", "These further numbers aren't settled. A state at a charge of 0 isn't counted, since a carrier might trap itself more deeply. If it is counted, then by r²SCAN's own states, at +1, 0, −1, −2 and −3, (+1/−2) lies 0.32 eV below the conduction-band bottom, and the metastable (+1/0) lies 0.31 eV below the conduction-band bottom. At a charge of 0 the search for a trapped electron found one that is bound by 0.73 eV, but only 21% of it lies on its leading atom. The distortion that traps the electron costs 0.95 eV, so that its light would peak at 1.69 eV.", "At a charge of −1 the search missed a lower structure, that of the next charge, so its energy and levels aren't settled. Whether a charge more negative than 0 is stable isn't known, since that turns on an energy that this method can't give.", "These numbers aren't settled, and are only for information. The charges that came out stable are +1 and −2. With the Fermi level at the valence-band top, the formation energy came out at 2.84 eV or less at a charge of 0, 6.01 eV at −1, 8.79 eV at −2 and 13.09 eV at −3. A bound isn't a run's energy, but that of the next charge with a weakly bound carrier added. Counted from the valence-band top, the runs put the level (+1/−2) at 3.05 eV.", "With the Fermi level less than 0.37 eV above the valence-band top its energy is below zero, so it would form until it had pushed the Fermi level back.", "Only the nearest neighbours are listed, so longer bonds may be left out. HSE06 often makes so wide a gap too narrow, by a few tenths of an eV or, in the widest, by over 2 eV, so levels may lie further from one edge or both than is given, and one just inside the true gap may be missed. The edges' error also passes into the formation energies of charged states, and of those with a shallow or localised carrier."]}, "run_times": {"this_property": ["Our DFT code, r²SCAN single point (22 atoms, 32 k-points): 6 s on 4 vCPUs (Intel Xeon Platinum 8375C).", "Our DFT code, HSE06 single point with band energies (22 atoms, 32 k-points, bands at 1 k-point): 28 s on 16 vCPUs (AMD EPYC).", "Our DFT code, r²SCAN single point with band energies (22 atoms, 64 k-points, bands at 4 k-points): 2 s on one H100 GPU.", "Our DFT code, r²SCAN DFPT Γ-point phonons, permittivity and Born charges with their ground state (22 atoms, 49 k-points, further k-points of its own for the field's response): 2.1 min on 4 vCPUs (AMD EPYC).", "pydefect, finite-size charge corrections, 21 runs: 2 to 3 s each on 4 vCPUs, summing to 47 s.", "Its runs, timed or not, include those on the perfect crystal, and any on an element, but not those behind its hull of competing phases."]}}